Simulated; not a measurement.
{"formula": "RbTlAl2Cl8", "space_group": "R-3", "property": "effective masses", "method": {"name": "r²SCAN+rVV10 without spin–orbit coupling or phonons, as the bare bands' conductivity masses, averaged over each edge's carriers at 300 K", "program": "The DFT code and BoltzTraP2 26.3.1"}, "notes": ["A carrier's mass is the harmonic mean over directions.", "The distance to the next band is the least at one k-point, among the states within 0.1 eV of the edge.", "Spin–orbit coupling on its heavy atoms can change the masses markedly.", "Coordinates of k are in the reciprocal axes of the conventional cell.", "The remaining notes are on the crystal's structure and ground state.", "Without spin–orbit coupling, the gap in r²SCAN+rVV10 of a halide of Tl or Pb is typically about 10% too narrow.", "With spin–orbit coupling a gap in r²SCAN+rVV10 is usually too narrow, so it needn't be nearer the real one than the gap without."], "caution": "Some of these results are doubtful; see the notes after them.", "values": {"electron_mass_mₑ": 0.73, "electron_masses_by_direction_mₑ": {"in the ab plane": 0.65, "along c": 0.94}, "electron_density_of_states_mass_mₑ": 0.71, "effective_density_of_conduction_states_at_300_K_per_cm3": 1.5e+19, "conduction_bottom_at": "zone-boundary point k = (0, 0, 1.5)", "distance_to_the_next_conduction_band_eV": 0.72, "hole_mass_mₑ": 5.0, "hole_masses_by_direction_mₑ": {"in the ab plane": 3.5, "along c": 34}, "hole_density_of_states_mass_mₑ": 10, "effective_density_of_valence_states_at_300_K_per_cm3": 8.4e+20, "valence_top_at": "near k = (0.15, 0.05, 0.13)", "distance_to_the_next_valence_band_eV": 0.31}, "structure": {"cell": {"a": 6.693, "c": 26.798}, "sites": [["Rb", "3a", 0, 0, 0], ["Tl", "3b", 0, 0, 0.5], ["Al", "6c", 0, 0, 0.2588], ["Cl", "6c", 0, 0, 0.3387], ["Cl", "18f", 0.0011, 0.4094, 0.4349]], "relaxed_in": "r²SCAN+rVV10", "starting_structure": "a calculated one from the Alexandria database"}, "ground_state": {"method": "r²SCAN+rVV10", "program": "dft", "energy_above_hull_meV_per_atom": 10, "magnetic_order": "none"}, "notes_on_the_results": {"on_the_method": {"known_error": "We have no test on bands as narrow as its holes', whose masses depend strongly on the functional, and whose real carriers often hop as small polarons."}}, "run_times": {"this_property": ["r²SCAN+rVV10 single point with band energies, 5 runs (12 atoms, 32 k-points): from 4 s (bands at 35 k-points) to 19 s (bands at 320 k-points) on 16 vCPUs, summing to 72 s.", "r²SCAN+rVV10 single point with band energies (12 atoms, 32 k-points, bands at 1 k-point): 11 s on 4 vCPUs (Intel Xeon).", "BoltzTraP2, band interpolation and Boltzmann transport (12 atoms, 4 bands, 343 irreducible k-points): 4 s on 4 vCPUs (AMD EPYC).", "Together these used 20 vCPU-minutes."]}}